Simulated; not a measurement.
{"material": "amorphous Y₀.₉Si₀.₁O₁.₅₅ on monolayer MoS₂", "family": "amorphous insulators on monolayer channels", "design": {"channel": "MoS2", "host": "Y", "guest": "Si", "share": 0.1, "nitrogen": 0}, "what": "one periodic stack of amorphous Y₀.₉Si₀.₁O₁.₅₅ and monolayer MoS₂, with two interfaces", "formula": "Mo12Y38H8O69S24Si4", "method": "A stack is periodic, with one perfect trigonal prismatic sheet of 12 formula units between the two faces of a film of the insulator. The film was melted and quenched alone by the learned potential PET-MAD, with every mass set to 25 u, and four hydrogens on each face, which extra anions balance (two H₂O in an oxide). Restraints kept it within 21 Å, the anions apart, and each hydrogen on an anion near its face. That potential, with D3's dispersion, laid the sheet on the film and set the stack's height. Then r²SCAN+rVV10 relaxed its atoms for up to about eight steps at Γ, and r²SCAN at one other k-point lined up the sheet and the film's middle by the potentials at their atoms. The insulator's edges are medians over 6 cells of the glass alone, which PET-MAD quenched and r²SCAN relaxed. They are from PBE0 with 1/ε∞ of exact exchange, in one snapshot of PET-MAD's zero-point and 300 K vibrations. The sheet is cut from the 2H crystal, as r²SCAN+rVV10 relaxes that. Its edges are the free sheet's in HSE06, each moved as spin–orbit coupling moves r²SCAN's. The code is our DFT code, but for the crystal, the spin–orbit shifts and the glass's ε∞, which are VASP's.", "check_against_measurements": {"summary": "This method failed its check, against 20 barriers for holes by photoemission on MoS₂ and WS₂ of one or more layers. A change of insulator was 1.31 eV off (root mean square), where 0.5 was allowed and predicting no change gives 1.28. The values were 1.0 eV off, and the worst, one each of TiO₂ and ZnO, 2.5 eV. Three changes of channel on silica were 0.95 eV off, against 0.57. Six conduction edges by internal photoemission were from 0.4 eV too low to 1.4 eV too high. These figures are from before hydrogen was tethered to the anions in the melt. The channel's gap, which the barrier for electrons subtracts, is unchecked, as are the density, the permittivity and the bonds.", "properties": {}}, "caveats": ["The barriers rest on the dipoles of the film's faces, which the potential and the assumed amount of hydrogen set, and the standard errors leave that out. The potential feels no long-range field, and nothing keeps a film unpolarised. So a stack's barriers are for the film's middle, between faces whose own can differ by 2 eV. An insulator that is grown on a sheet may meet it quite differently, and its screening of the sheet's gap isn't included.", "A stack has a gap if r²SCAN gives it over 0.3 eV at its one k-point. The others are averaged in, and the mean is unsound if they are the majority.", "By our own rule, a cell is partly crystallised if its cations' strongest Bragg peak is over half a perfect crystal's. Glassy ones have 0.15 to 0.4 of it, and some lie between.", "The hybrid's gaps of these glasses can miss those of real films by about 2 eV either way. Silica's is 9.9 eV against a measured 8.9 (Afanas'ev and Stesmans, 2000).", "The quick quench leaves defects in some films, such as molecules of water, or silicon with under four anions."], "this_stack": {"electron_barrier_ev": 3.768, "hole_barrier_ev": 0.163, "r2scan_gap_at_one_k_point_ev": 1.131}, "mean_of_all_stacks": {"electron_barrier_ev": 3.695, "hole_barrier_ev": 0.24, "percent_with_a_gap": 100.0}, "partly_crystallised": false, "strongest_bragg_peak_of_the_cations": 0.361, "closest_pair_across_without_hydrogen": {"atoms": "S–O", "angstrom": 2.96}, "hydrogens_on_no_anion": 0, "oxygens_with_two_or_more_hydrogens": 2, "silicons_with_under_four_anions": 0, "quench_ps": 14.1, "structure_from_learned_potential": {"lattice_angstrom": [[11.0, 0.0, 0.0], [-5.5, 9.526, 0.0], [0.0, 0.0, 24.537]], "sites_fractional": [["Mo", 0.159, 0.6464, 0.0648], ["S", 0.823, 0.312, 0.0011], ["S", 0.8236, 0.3136, 0.1284], ["Mo", 0.3249, 0.98, 0.0653], ["S", 0.9917, 0.6471, 0.0016], ["S", 0.9934, 0.646, 0.1277], ["Mo", 0.1577, 0.147, 0.0657], ["S", 0.8232, 0.8106, 0.0047], ["S", 0.8244, 0.8116, 0.1301], ["Mo", 0.3229, 0.4788, 0.0658], ["S", 0.9902, 0.146, 0.0031], ["S", 0.9919, 0.1485, 0.1292], ["Mo", 0.4891, 0.8114, 0.0665], ["S", 0.1575, 0.4791, 0.0017], ["S", 0.1566, 0.48, 0.1285], ["Mo", 0.4884, 0.3109, 0.0647], ["S", 0.1574, 0.9802, 0.0023], ["S", 0.1589, 0.9808, 0.1288], ["Mo", 0.6551, 0.6448, 0.0665], ["S", 0.3228, 0.3128, 0.002], ["S", 0.3237, 0.3128, 0.1289], ["Mo", 0.825, 0.9794, 0.0669], ["S", 0.4894, 0.6461, 0.0031], ["S", 0.4887, 0.6453, 0.1297], ["Mo", 0.6562, 0.1468, 0.0649], ["S", 0.326, 0.8137, 0.0021], ["S", 0.3234, 0.8129, 0.1293], ["Mo", 0.8238, 0.479, 0.0645], ["S", 0.4902, 0.1459, 0.0013], ["S", 0.4901, 0.1464, 0.1285], ["Mo", 0.9921, 0.8129, 0.066], ["S", 0.6561, 0.4801, 0.0018], ["S", 0.6551, 0.4768, 0.1277], ["Mo", 0.9903, 0.3134, 0.0652], ["S", 0.6578, 0.9772, 0.0036], ["S", 0.6566, 0.9805, 0.1291], ["O", 0.2373, 0.2523, 0.7198], ["Y", 0.9488, 0.9459, 0.8178], ["Y", 0.2386, 0.1518, 0.4275], ["Y", 0.4171, 0.6997, 0.5829], ["Y", 0.1717, 0.5748, 0.6855], ["Y", 0.5174, 0.4935, 0.4315], ["O", 0.6879, 0.5015, 0.4822], ["O", 0.8262, 0.0886, 0.6184], ["O", 0.5937, 0.1838, 0.6237], ["Y", 0.6401, 0.0518, 0.5643], ["O", 0.5676, 0.3495, 0.3773], ["O", 0.2047, 0.1123, 0.3352], ["O", 0.9578, 0.5231, 0.7212], ["Y", 0.3495, 0.2103, 0.7909], ["Y", 0.0403, 0.4986, 0.5584], ["O", 0.9235, 0.3411, 0.8064], ["O", 0.6295, 0.8774, 0.3377], ["O", 0.5004, 0.2548, 0.7155], ["O", 0.825, 0.5715, 0.2336], ["Y", 0.7045, 0.4933, 0.3169], ["Y", 0.6329, 0.1947, 0.8254], ["O", 0.0742, 0.1601, 0.4722], ["Si", 0.7152, 0.797, 0.351], ["O", 0.0766, 0.9025, 0.7525], ["O", 0.0858, 0.9077, 0.4284], ["O", 0.0297, 0.6331, 0.8187], ["O", 0.9026, 0.6231, 0.3661], ["Y", 0.7333, 0.8699, 0.6466], ["O", 0.5131, 0.116, 0.5157], ["O", 0.0251, 0.3631, 0.6429], ["Si", 0.9308, 0.4852, 0.7884], ["Y", 0.0267, 0.5098, 0.3312], ["O", 0.9919, 0.2687, 0.3267], ["O", 0.5379, 0.9012, 0.6282], ["O", 0.1688, 0.7694, 0.3127], ["O", 0.3848, 0.5906, 0.6678], ["O", 0.6332, 0.7174, 0.5842], ["Y", 0.6369, 0.5318, 0.8281], ["Y", 0.8946, 0.6969, 0.7208], ["O", 0.9931, 0.2784, 0.546], ["O", 0.9124, 0.0709, 0.729], ["O", 0.7941, 0.7322, 0.7866], ["O", 0.2879, 0.3851, 0.4024], ["Y", 0.6204, 0.8939, 0.8818], ["O", 0.9067, 0.7533, 0.525], ["O", 0.4979, 0.6673, 0.4501], ["O", 0.0457, 0.4717, 0.415], ["O", 0.4764, 0.4943, 0.7721], ["O", 0.6178, 0.6722, 0.8894], ["O", 0.3112, 0.7871, 0.7258], ["O", 0.6246, 0.629, 0.3498], ["Y", 0.2147, 0.3424, 0.3218], ["Y", 0.9212, 0.6021, 0.4574], ["Y", 0.0842, 0.2877, 0.774], ["O", 0.5209, 0.3063, 0.8473], ["O", 0.6898, 0.5293, 0.6686], ["Y", 0.0527, 0.8583, 0.3447], ["O", 0.9127, 0.5718, 0.5973], ["O", 0.687, 0.1294, 0.7354], ["O", 0.8473, 0.8457, 0.3035], ["O", 0.6423, 0.8693, 0.7267], ["O", 0.1307, 0.6856, 0.4955], ["Y", 0.7246, 0.5827, 0.5725], ["O", 0.6059, 0.0737, 0.8929], ["Y", 0.9202, 0.2446, 0.4562], ["Y", 0.2584, 0.821, 0.8064], ["Y", 0.4445, 0.4224, 0.6827], ["Y", 0.4013, 0.1586, 0.5794], ["O", 0.7635, 0.4434, 0.7874], ["Y", 0.2331, 0.3102, 0.5396], ["Y", 0.3788, 0.8009, 0.3188], ["O", 0.1351, 0.1598, 0.8245], ["O", 0.4652, 0.8591, 0.5151], ["Y", 0.4375, 0.6717, 0.7599], ["Y", 0.7504, 0.1503, 0.3229], ["O", 0.851, 0.9294, 0.9001], ["Y", 0.1118, 0.0447, 0.6833], ["O", 0.3688, 0.8055, 0.4056], ["Y", 0.7142, 0.3449, 0.6874], ["O", 0.9302, 0.8394, 0.6476], ["O", 0.269, 0.0, 0.6446], ["O", 0.7992, 0.3619, 0.3028], ["O", 0.3936, 0.2968, 0.4865], ["O", 0.7659, 0.0144, 0.815], ["Y", 0.6148, 0.2678, 0.4543], ["Si", 0.9813, 0.2199, 0.6086], ["O", 0.7751, 0.0197, 0.4965], ["O", 0.2527, 0.5592, 0.3163], ["Si", 0.7515, 0.0263, 0.7502], ["Y", 0.4268, 0.1573, 0.3274], ["Y", 0.9272, 0.9342, 0.4835], ["Y", 0.5977, 0.891, 0.4411], ["O", 0.4261, 0.7813, 0.8326], ["O", 0.8446, 0.3787, 0.4914], ["O", 0.2562, 0.5142, 0.5277], ["O", 0.212, 0.9938, 0.533], ["O", 0.4652, 0.3538, 0.2762], ["O", 0.3965, 0.0847, 0.4122], ["O", 0.2035, 0.6854, 0.6066], ["Y", 0.0877, 0.8066, 0.5865], ["Y", 0.3097, 0.913, 0.4747], ["O", 0.411, 0.3567, 0.5967], ["Y", 0.4522, 0.0071, 0.6935], ["O", 0.0881, 0.8532, 0.8715], ["O", 0.0963, 0.1681, 0.6097], ["O", 0.5155, 0.036, 0.2986], ["O", 0.7165, 0.1503, 0.4086], ["O", 0.2117, 0.5087, 0.7635], ["O", 0.4059, 0.0409, 0.7879], ["Y", 0.2685, 0.5909, 0.4423], ["O", 0.7974, 0.8597, 0.4076], ["H", 0.4569, 0.3494, 0.237], ["H", 0.8334, 0.4918, 0.2217], ["H", 0.8258, 0.8529, 0.266], ["H", 0.8101, 0.6099, 0.2003], ["H", 0.0956, 0.8684, 0.9106], ["H", 0.7035, 0.718, 0.9105], ["H", 0.9099, 0.0106, 0.922], ["H", 0.0374, 0.7493, 0.863]]}, "structure_after_r2scan": {"lattice_angstrom": [[11.0, 0.0, 0.0], [-5.5, 9.526, 0.0], [0.0, 0.0, 24.537]], "sites_fractional": [["Mo", 0.1738, 0.6104, 0.0683], ["S", 0.8384, 0.2763, 0.0045], ["S", 0.8382, 0.2773, 0.1323], ["Mo", 0.3405, 0.9447, 0.0686], ["S", 0.0065, 0.6106, 0.0047], ["S", 0.0074, 0.6093, 0.1311], ["Mo", 0.1727, 0.1106, 0.0692], ["S", 0.8384, 0.7763, 0.0059], ["S", 0.8397, 0.7773, 0.133], ["Mo", 0.3386, 0.4432, 0.0697], ["S", 0.0062, 0.111, 0.0061], ["S", 0.0059, 0.111, 0.1328], ["Mo", 0.5055, 0.7761, 0.0695], ["S", 0.1728, 0.4429, 0.0051], ["S", 0.1718, 0.444, 0.1328], ["Mo", 0.5052, 0.276, 0.0687], ["S", 0.1727, 0.9444, 0.0052], ["S", 0.1734, 0.9437, 0.1325], ["Mo", 0.672, 0.6101, 0.0696], ["S", 0.3387, 0.2771, 0.0053], ["S", 0.3391, 0.2764, 0.1328], ["Mo", 0.8394, 0.9436, 0.0693], ["S", 0.5045, 0.6086, 0.0063], ["S", 0.5052, 0.6097, 0.1335], ["Mo", 0.6715, 0.1109, 0.0685], ["S", 0.3408, 0.7777, 0.0048], ["S", 0.3391, 0.7773, 0.1325], ["Mo", 0.8389, 0.4432, 0.0681], ["S", 0.5062, 0.1111, 0.0041], ["S", 0.5057, 0.1104, 0.1326], ["Mo", 0.0061, 0.7769, 0.0689], ["S", 0.6716, 0.4442, 0.0048], ["S", 0.6724, 0.4424, 0.1321], ["Mo", 0.0053, 0.2775, 0.069], ["S", 0.672, 0.9431, 0.0058], ["S", 0.6724, 0.9446, 0.1327], ["O", 0.2298, 0.2607, 0.719], ["Y", 0.943, 0.9499, 0.8168], ["Y", 0.239, 0.171, 0.4269], ["Y", 0.4079, 0.7102, 0.5829], ["Y", 0.1596, 0.5818, 0.6829], ["Y", 0.5165, 0.5085, 0.4295], ["O", 0.6831, 0.5165, 0.4833], ["O", 0.8178, 0.0966, 0.6162], ["O", 0.5871, 0.1925, 0.6231], ["Y", 0.6322, 0.0583, 0.5622], ["O", 0.5656, 0.3618, 0.3748], ["O", 0.2014, 0.1369, 0.3351], ["O", 0.946, 0.5311, 0.7208], ["Y", 0.3411, 0.2193, 0.7903], ["Y", 0.0307, 0.5091, 0.5527], ["O", 0.9159, 0.3461, 0.8046], ["O", 0.6221, 0.8851, 0.338], ["O", 0.4934, 0.2628, 0.7163], ["O", 0.8741, 0.6125, 0.2416], ["Y", 0.7072, 0.5025, 0.3158], ["Y", 0.6211, 0.2007, 0.8256], ["O", 0.0739, 0.1756, 0.4726], ["Si", 0.7091, 0.8045, 0.3495], ["O", 0.0686, 0.9094, 0.7511], ["O", 0.0827, 0.925, 0.4289], ["O", 0.0221, 0.6353, 0.8191], ["O", 0.904, 0.6506, 0.3667], ["Y", 0.7255, 0.8809, 0.6466], ["O", 0.5115, 0.1286, 0.5141], ["O", 0.0131, 0.3706, 0.6419], ["Si", 0.9202, 0.4891, 0.7875], ["Y", 0.0362, 0.5702, 0.3275], ["O", 0.9434, 0.1991, 0.3546], ["O", 0.5291, 0.9118, 0.6283], ["O", 0.1742, 0.811, 0.3134], ["O", 0.3747, 0.5983, 0.6674], ["O", 0.6232, 0.7278, 0.5852], ["Y", 0.6275, 0.5386, 0.8274], ["Y", 0.8846, 0.7047, 0.718], ["O", 0.9803, 0.2885, 0.5435], ["O", 0.9029, 0.078, 0.7276], ["O", 0.7859, 0.7371, 0.7857], ["O", 0.2907, 0.4054, 0.406], ["Y", 0.6144, 0.8996, 0.8798], ["O", 0.9008, 0.7722, 0.5253], ["O", 0.4962, 0.6809, 0.4487], ["O", 0.0731, 0.4665, 0.3974], ["O", 0.4657, 0.5009, 0.7722], ["O", 0.6142, 0.6798, 0.8919], ["O", 0.3026, 0.7954, 0.7249], ["O", 0.6198, 0.6361, 0.3464], ["Y", 0.1586, 0.3564, 0.3383], ["Y", 0.9121, 0.633, 0.4577], ["Y", 0.0766, 0.2949, 0.772], ["O", 0.5122, 0.3135, 0.8483], ["O", 0.6827, 0.5376, 0.6683], ["Y", 0.0471, 0.8917, 0.3449], ["O", 0.9054, 0.5833, 0.5932], ["O", 0.6783, 0.1368, 0.7365], ["O", 0.8375, 0.8538, 0.3007], ["O", 0.6327, 0.877, 0.7267], ["O", 0.1244, 0.6927, 0.4895], ["Y", 0.7169, 0.5963, 0.5723], ["O", 0.6055, 0.0817, 0.8954], ["Y", 0.915, 0.2518, 0.4471], ["Y", 0.2512, 0.8307, 0.8048], ["Y", 0.4373, 0.4307, 0.6818], ["Y", 0.3965, 0.1692, 0.5771], ["O", 0.7532, 0.4462, 0.7892], ["Y", 0.2277, 0.3227, 0.5386], ["Y", 0.3783, 0.8178, 0.3172], ["O", 0.1257, 0.1658, 0.8233], ["O", 0.4562, 0.8669, 0.5135], ["Y", 0.4252, 0.6781, 0.7579], ["Y", 0.7389, 0.1594, 0.3257], ["O", 0.846, 0.9348, 0.9021], ["Y", 0.1041, 0.0545, 0.6814], ["O", 0.3636, 0.8156, 0.4036], ["Y", 0.7043, 0.3503, 0.6867], ["O", 0.9214, 0.8491, 0.6469], ["O", 0.262, 0.0109, 0.6439], ["O", 0.8262, 0.3861, 0.3045], ["O", 0.3935, 0.309, 0.4869], ["O", 0.7605, 0.0202, 0.8149], ["Y", 0.6119, 0.2826, 0.453], ["Si", 0.9716, 0.2302, 0.6058], ["O", 0.7698, 0.031, 0.4938], ["O", 0.2334, 0.5751, 0.3037], ["Si", 0.7432, 0.0336, 0.7503], ["Y", 0.4185, 0.169, 0.3243], ["Y", 0.9227, 0.9527, 0.4824], ["Y", 0.5923, 0.9038, 0.4391], ["O", 0.4202, 0.7916, 0.8316], ["O", 0.8585, 0.409, 0.4789], ["O", 0.2489, 0.5257, 0.5287], ["O", 0.21, 0.0027, 0.5321], ["O", 0.5231, 0.3531, 0.2637], ["O", 0.3911, 0.0988, 0.41], ["O", 0.1938, 0.6959, 0.6047], ["Y", 0.0823, 0.8192, 0.5856], ["Y", 0.3051, 0.9263, 0.4713], ["O", 0.4028, 0.3646, 0.5967], ["Y", 0.4447, 0.0151, 0.6916], ["O", 0.0591, 0.842, 0.8672], ["O", 0.088, 0.1797, 0.608], ["O", 0.5095, 0.0467, 0.298], ["O", 0.6957, 0.1558, 0.41], ["O", 0.2003, 0.5169, 0.7616], ["O", 0.3982, 0.0497, 0.7895], ["Y", 0.2686, 0.6067, 0.4446], ["O", 0.7945, 0.8621, 0.4059], ["H", 0.507, 0.3496, 0.2252], ["H", 0.864, 0.5277, 0.225], ["H", 0.8136, 0.8721, 0.265], ["H", 0.892, 0.6766, 0.2114], ["H", 0.0539, 0.8416, 0.9065], ["H", 0.706, 0.7321, 0.9086], ["H", 0.906, 0.0265, 0.9176], ["H", 0.0192, 0.7378, 0.852]]}, "definitions": "The barrier for holes is the channel's valence edge less the insulator's, and that for electrons is the insulator's conduction edge less the channel's. By our own rule, the glass's valence edge passes over one filled level for every 20 anions, which in oxides usually puts it 0.2 to 0.7 eV under the highest, and with nitrogen can put it further. Its conduction edge passes over up to as many empty levels that are spread over fewer than ten atoms.", "run_times": ["r²SCAN and HSE06 on the channel in our DFT code, 2 runs (3 to 12 atoms): 8 to 30 s each on 16 vCPUs (AMD EPYC, Intel Xeon).", "melt, quench and vibrations of the glass with PET-MAD, 6 runs (102 atoms): 940 to 2,115 s each on 4 vCPUs (AMD EPYC, Intel Xeon).", "r²SCAN relaxation of the glass in our DFT code, 6 runs (102 atoms): 167 to 469 s each on 16 vCPUs (AMD EPYC, Intel Xeon).", "levels of the glass in our DFT code, once with HSE06 and twice with dielectric-dependent PBE0, 6 runs (102 atoms): 212 to 444 s each on 16 vCPUs (AMD EPYC, Intel Xeon).", "melt and quench of the film with PET-MAD, 16 runs (119 atoms): 603 to 2,166 s each on 4 vCPUs (AMD EPYC, Intel Xeon).", "relaxation of the sheet on the film with PET-MAD and D3, 16 runs (155 atoms): 311 to 675 s each on 4 vCPUs (AMD EPYC).", "r²SCAN+rVV10 relaxation of the stack in our DFT code, 16 runs (155 atoms): 56 to 250 s each on 16 vCPUs (AMD EPYC, Intel Xeon)."]}